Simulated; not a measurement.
{"formula": "Ba3Al2(HPO3)6", "space_group": "R-3", "property": "electric field gradients and quadrupole couplings", "method": {"name": "r²SCAN", "program": "dft", "known_error": "In our tests on 74 crystals, 83 quadrupole couplings of various elements lay typically 10% from the measured ones, and within 25% four times in five, though small ones can be far off."}, "notes": ["The gradients are for atoms at rest. Vzz is the tensor's principal value of largest size. A coupling is the size of eQVzz/h, for the isotope's tabulated quadrupole moment Q (Stone, IAEA, INDC(NDS)-0833, 2021). A site's number counts its element's sites in the structure's order.", "Our tests had no ²H. Where water or a CH₃, NH₃ or NH₄ group turns, a measured coupling is an average, and can be far smaller.", "The remaining notes are on the crystal's structure and ground state.", "The gap in r²SCAN is typically 20 to 30% too narrow, by our tests."], "caution": "Some of these results are doubtful; see the notes after them.", "values": {"sites": {"Ba": {"Vzz_1e21_V_per_m2": -10.4, "asymmetry": 0.85, "isotope": "137Ba", "quadrupole_coupling_size_MHz": 59.3, "highest_NQR_line_MHz": 33.0}, "Al1": {"Vzz_1e21_V_per_m2": -0.171, "asymmetry": 0.0, "Vzz_axis": "along c", "isotope": "27Al", "quadrupole_coupling_size_MHz": 0.607, "highest_NQR_line_MHz": 0.182}, "Al2": {"Vzz_1e21_V_per_m2": 1.3, "asymmetry": 0.55, "Vzz_axis": "towards a neighbouring O", "isotope": "27Al", "quadrupole_coupling_size_MHz": 4.62, "highest_NQR_line_MHz": 1.31}, "H1": {"Vzz_1e21_V_per_m2": 1.69, "asymmetry": 0.01, "isotope": "2H", "quadrupole_coupling_size_MHz": 0.117, "highest_NQR_line_MHz": 0.088}, "H2": {"Vzz_1e21_V_per_m2": 1.7, "asymmetry": 0.02, "isotope": "2H", "quadrupole_coupling_size_MHz": 0.117, "highest_NQR_line_MHz": 0.089}, "P1": {"Vzz_1e21_V_per_m2": 2.17, "asymmetry": 0.99}, "P2": {"Vzz_1e21_V_per_m2": -2.4, "asymmetry": 0.88}, "O1": {"Vzz_1e21_V_per_m2": 7.41, "asymmetry": 0.07, "isotope": "17O", "quadrupole_coupling_size_MHz": 4.59, "highest_NQR_line_MHz": 1.38}, "O2": {"Vzz_1e21_V_per_m2": 9.09, "asymmetry": 0.27, "isotope": "17O", "quadrupole_coupling_size_MHz": 5.62, "highest_NQR_line_MHz": 1.66}, "O3": {"Vzz_1e21_V_per_m2": 7.15, "asymmetry": 0.13, "isotope": "17O", "quadrupole_coupling_size_MHz": 4.43, "highest_NQR_line_MHz": 1.32}, "O4": {"Vzz_1e21_V_per_m2": 8.68, "asymmetry": 0.34, "isotope": "17O", "quadrupole_coupling_size_MHz": 5.37, "highest_NQR_line_MHz": 1.58}, "O5": {"Vzz_1e21_V_per_m2": 9.25, "asymmetry": 0.2, "isotope": "17O", "quadrupole_coupling_size_MHz": 5.72, "highest_NQR_line_MHz": 1.7}, "O6": {"Vzz_1e21_V_per_m2": 9.51, "asymmetry": 0.18, "isotope": "17O", "quadrupole_coupling_size_MHz": 5.89, "highest_NQR_line_MHz": 1.75}}}, "structure": {"cell": {"a": 15.614, "c": 12.468}, "sites": [["Ba", "18f", 0.0088, 0.2604, 0.9173], ["Al", "3a", 0, 0, 0], ["Al", "9e", 0.5, 0, 0], ["H", "18f", 0.0259, 0.8832, 0.5606], ["H", "18f", 0.0347, 0.9296, 0.7521], ["P", "18f", 0.0203, 0.1511, 0.1799], ["P", "18f", 0.05, 0.808, 0.5519], ["O", "18f", 0.0276, 0.5263, 0.2854], ["O", "18f", 0.0406, 0.2877, 0.4053], ["O", "18f", 0.0468, 0.8112, 0.8584], ["O", "18f", 0.058, 0.1152, 0.0853], ["O", "18f", 0.0614, 0.7942, 0.4322], ["O", "18f", 0.1109, 0.5568, 0.91]], "relaxed_in": "r²SCAN", "starting_structure": "a measured one from the Crystallography Open Database"}, "ground_state": {"method": "r²SCAN", "program": "dft", "energy_above_hull_meV_per_atom": 0, "magnetic_order": "none"}, "notes_on_the_results": {"notes": ["By Löwdin's projections, Al1's p orbital along the axis of Vzz holds 0.42 electrons, and the two across it 0.43 each on average; Al2's p orbital along the axis of Vzz holds 0.42 electrons, and the two across it 0.42 each on average. These counts move charge from anions to cations, so they compare only between sites with like neighbours, and to about 0.03 electron. In our tests an imbalance of under 0.2 electron followed the gradient poorly.", "Where the asymmetry is near 1, Vzz's sign and axis say little."]}, "run_times": {"this_property": ["r²SCAN single point with electric field gradients (70 atoms, 54 k-points): 23 s on 16 vCPUs (Intel Xeon).", "r²SCAN single point (70 atoms, 54 k-points): 38 s on 16 vCPUs (Intel Xeon).", "Together these used 16 vCPU-minutes."]}}